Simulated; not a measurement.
{"formula": "CePd2Al2", "space_group": "P4/nmm", "property": "electron–phonon coupling and superconductivity", "method": {"name": "An attempt at harmonic phonons and their coupling to the electrons by linear response in r²SCAN, without spin–orbit coupling, and then at the isotropic Eliashberg equations, with an assumed μ* of 0.13, the conventional value (arXiv:cond-mat/9604124), which we take at the phonons' root mean square energy", "program": "dft", "known_error": "In our tests on 39 superconductors it gave 0.3 to 5.5 times the measured transition temperature, and typically 1.3 times, on 20 its λ was typically 1.5 times the value inferred from experiment, and a few metals that hardly superconduct, or don't, got transitions of up to 12 K, but no crystal in those tests has f electrons among its bands."}, "notes": ["The remaining notes are on the crystal's structure and ground state.", "r²SCAN leaves the 4f electron of trivalent Ce at the Fermi level, which can make an insulator a metal. A partly filled 4f shell has several states in r²SCAN, and a calculation can end in one that is up to 0.1 eV per atom above the lowest.", "r²SCAN can give a metal moments that are too large, or that the real one lacks, and can choose the wrong order."], "caution": "Some of these results are doubtful; see the notes after them.", "structure": {"origin_choice": 2, "cell": {"a": 4.372, "c": 10.081}, "sites": [["Ce", "2c", 0.25, 0.25, 0.249], ["Pd", "2a", 0.75, 0.25, 0], ["Pd", "2c", 0.25, 0.25, 0.6305], ["Al", "2b", 0.75, 0.25, 0.5], ["Al", "2c", 0.25, 0.25, 0.877]], "relaxed_in": "r²SCAN", "starting_structure": "a measured one from the Crystallography Open Database"}, "values": {"electron_phonon_coupling_lambda": null, "superconducting_temperature_K": null}, "ground_state": {"method": "r²SCAN", "program": "dft", "energy_above_hull_meV_per_atom": 7, "magnetic_order": "ferromagnetic", "kind_of_order_is_decided_in_this_method": false}, "notes_on_the_results": {"notes": ["No value is given. The ground state has moments, which a run in PBEsol didn't keep, and this calculation is of the crystal without them.", "The run for the linear response has 3.0 times as many states at the Fermi level as the ground state's, so its coupling could be that of another state. Relaxed again, its volume is 2.1% smaller and its cell's proportions change by 5%. The run's numbers follow all the same. They may be far off.", "The DFT code relaxed the crystal again in r²SCAN, where its volume is 2.1% smaller and its cell's proportions change by 5%. Linear response gave its harmonic phonons and their coupling to the electrons, on a mesh that stands for a supercell 12 Å wide. The electrons' smearing of 0.4 eV, with which the phonons were calculated, can hide a weak charge-density wave. For the sums over the Fermi surface, the phonons and their coupling were interpolated onto a much denser mesh.", "Coupling: λ = 0.47, with 2.15 states per eV per atom at r²SCAN's Fermi level. The density of states is averaged over much less than 0.1 eV, and a mean over that range differs from it. The phonons that couple have a logarithmic mean of 12.3 meV and a root mean square of 18.2 meV, so λ⟨ω²⟩ = 156 meV². That product goes inversely as the mass of the atoms that move, so it weighs light atoms most, and compares the strength of scattering only between crystals of like masses. The highest phonon is 39.1 meV.", "Phonons under 11.0 meV give half of λ. By wavevector, the 44% of the zone that couples most strongly gives half. The three lowest of the 30 branches give 24%. By the atoms that move, Ce gives 0.15, Pd gives 0.20 and Al gives 0.12.", "Transition: the isotropic Eliashberg equations give 0.65 K with an assumed repulsion of μ* = 0.13 at the phonons' root mean square energy, 1.2 K with 0.10 and 0.31 K with 0.16. McMillan's formula gives 0.78 K, and Allen and Dynes's 0.80 K.", "The anisotropic equations, which let the gap vary over the Fermi surface as it can in a clean crystal, and follow the density of states away from the Fermi level, give 1.1 K. At a quarter of that temperature, the middle 90% of the states at the Fermi level have gaps of 0.09 to 0.22 meV, a spread of 92% of their mean.", "The coupling makes the electrons 1 + λ = 1.47 times as heavy, and with that their heat capacity over the temperature is γ = 37.29 mJ/(mol K²) per formula unit. The bands alone give a plasma energy of E = 3.2 eV and a Fermi speed of v = 0.18 × 10⁶ m/s, in the mean over directions. Without defects, the London penetration depth is then ħc√(1 + λ)/E = 75 nm. Mitrović's fit gives a superconducting gap of Δ = 0.0992 meV for the isotropic transition, and so a coherence length of ħv/(πΔ(1 + λ)) = 265 nm.", "With an eighth of the points on the mesh for the Fermi surface, λ comes out 5% lower, and the transition 0.1 K lower. The full mesh's density of states is within 3% of the converged one. The phonons' own mesh wasn't refined. At q = (0, 0, 0.5), q = (0.5, 0, 0.5) and q = (0.5, 0.5, 0.5) in the reciprocal axes of the cell that is given, where a distortion would double the primitive cell, the phonons are merely interpolated, so an instability there could be missed.", "The Fermi level lies on a narrow peak, where the density of states is 26% above its mean over about 0.2 eV either way. The smeared phonons don't feel that peak, and scattering would wash it out, so λ may be too high. Spin fluctuations are left out, and if they are strong here they would lower the transition, or remove it. r²SCAN treats the f electrons of Ce as ordinary band electrons, which is wrong where they are nearly localised. Their repulsion, which is left out, makes them heavier, and can break pairs or bind them without phonons, so the real heat capacity and transition may be quite different. Spin–orbit coupling is left out, which may matter with Ce.", "The remaining notes are on the crystal's structure and ground state.", "The magnetic order is undecided, since the lowest states are too close to rank with confidence."]}, "run_times": {"this_property": ["r²SCAN single point, 2 runs (10 atoms): 10 s (64 k-points) and 30 s (486 k-points) on 4 vCPUs (Intel Xeon).", "r²SCAN relaxation (10 atoms, 196 k-points, 7 steps): 39 s on 4 vCPUs (Intel Xeon).", "r²SCAN DFPT electron–phonon coupling with its ground state, Boltzmann resistivity and Eliashberg equations (10 atoms, 216 k-points, 8-point q-mesh, 4,096-point fine k- and q-mesh): 41 min on 60 vCPUs (Intel Xeon).", "Together these used 41 vCPU-hours."]}}